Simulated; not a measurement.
{"formula": "PdAl", "space_group": "Pm-3m", "property": "relaxed structure and ground state", "method": {"name": "optB86b-vdW", "program": "VASP 6.6.1", "in_general": "The crystal is relaxed with density functional theory in VASP, a plane-wave PAW code, using optB86b-vdW, a nonlocal van der Waals functional, with spin. DFT starts from a learned potential's guess (PET-MAD or PET-OMat) where that lies near the starting structure, and from the starting structure too where the guess goes far. A few collinear magnetic orders are tried wherever a moment survives, and the relaxation keeps the starting symmetry unless such an order lowers it. All this is at 0 K, for perfectly ordered crystals, without zero-point energy, spin–orbit coupling or a Hubbard U. VASP gives the energies, forces and stresses, and our own optimiser moves the atoms and the cell, with the stress corrected for the finite cutoff."}, "values": {"volume_Å3_per_atom": 14.31, "density_g_per_cm3": 7.74, "formation_energy_eV_per_atom": -0.87, "band_gap_eV": 0.0, "magnetic_order": "none"}, "structure": {"cell": {"a": 3.059}, "sites": [["Pd", "1a", 0, 0, 0], ["Al", "1b", 0.5, 0.5, 0.5]], "relaxed_in": "optB86b-vdW", "starting_structure": "a calculated one from the Materials Project", "before_relaxation": {"space_group": "Pm-3m", "cell": {"a": 3.051}, "sites": [["Pd", "1a", 0, 0, 0], ["Al", "1b", 0.5, 0.5, 0.5]]}}, "notes_on_the_results": {"notes": ["Relaxed PdAl: space group Pm-3m, 2 atoms in the primitive cell, 14.31 Å³ per atom, 7.74 g/cm³", "Neighbours: Pd has 8 Al at 2.65 Å and 6 Pd at 3.06 Å. Al has 8 Pd at 2.65 Å and 6 Al at 3.06 Å.", "Formation energy: −0.870 eV per atom, from fcc Pd (space group Fm-3m, ferromagnetic in optB86b-vdW, unlike the real metal) and fcc Al (space group Fm-3m).", "Magnetism: no moments. No lower state came from starting with parallel spins.", "Band gap (optB86b-vdW): none, so it is a metal. The density of states at the Fermi level, averaged over about 0.1 eV, is 0.31 per eV per atom."]}, "run_times": {"this_calculation": ["VASP, optB86b-vdW single point, 3 runs (2 atoms, light settings): from 10 s (1,372 k-points) to 17 s (256 k-points, spin-polarised) on 16 vCPUs, summing to 39 s.", "The learned potential PET-OMat, finite-difference Hessian to precondition DFT's relaxation, 2 runs (2 atoms): 8 to 10 s each on 4 vCPUs (AMD EPYC).", "VASP, optB86b-vdW relaxation, 2 runs (2 atoms, 3 steps): 28 s (1,458 k-points) and 46 s (3,456 k-points) on 16 vCPUs (Intel Xeon).", "VASP, optB86b-vdW single point with band energies (2 atoms, 1,458 k-points, bands at 140 k-points): 17 s on 16 vCPUs (AMD EPYC).", "Together these used 36 vCPU-minutes."]}}